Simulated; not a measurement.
{"material": "amorphous SiO₂/largely crystalline HfO₂ with an oxide layer of Tl, at 10.9×10¹⁴ cations/cm²", "family": "thinner and thicker dipole layers between amorphous silica and largely crystalline hafnia", "design": {"dopant": "Tl", "codopant": null, "share": 50, "cations": 12}, "added_cations_1e14_per_cm2": {"Tl": 10.88}, "method": "Learned potentials made this structure. NEP89 quenched the two films, and PET-MAD relaxed them, and then, with every mass set to 25 u, melted the middle of the stack at 5000 K, held it at 3200 K for 4.5 ps, cooled it to 1400 K in 9 ps and then to 100 K, and relaxed it. r²SCAN at 500 eV (PAW, Γ point, dipole correction) then relaxed it for up to 12 steps, towards 0.12 eV/Å. Atoms tagged 0 stayed where the potentials put them, and those tagged 2 moved as one body. The undoped stacks' and crystalline oxides' values were calculated beforehand in the DFT code, with the same PAW files. A threshold shift is the vacuum step of a blank, which is the same stack with a layer of HfO₂, less this stack's. The blank's layer has as many cations as this one. What HSE06 adds to the blank is taken from a blank with eight. No cell was tested for whether bonds still join the silica to the hafnia.", "check_against_measurements": "At this dose the method failed its check. With La, Al and Y, mean shifts from the blank were 0.37 V off, where predicting no shift gives 0.29, though the three came out in the measured order. From the stack with no layer, which wasn't the check's zero, they were 0.20 V off. The measured values were interpolated or scaled from other doses, and the other elements and quantities are unchecked at this one. No measured shift was compared for Tl.", "limits": "There is no silicon channel, gate metal or fixed charge, and the layer was put at the interface by hand. The potentials have no explicit long-range electrostatics. PET-MAD's energies favour large dipoles more than r²SCAN's do, so it probably exaggerates differences between layers. The slab's free faces can set its gap. The melt's height is fixed by an assumed volume for each oxide, which the added thickness mostly repeats.", "note": "This is one small glass. Its step scatters from glass to glass by 0.6 to 1.2 V, depending on the layer, so only the mean of many is a prediction. A state's shares are as the DFT code divides it among the atoms, and another division would give other shares.", "zero_of_the_shifts": "The blank only adds HfO₂ to HfO₂, which should shift nothing, yet its vacuum step lies 0.41 ± 0.05 V from that of the stack with no layer, for an unknown cause. So the zero of these shifts is unsure by about that much, and those from the blank were mostly more negative than the measured ones.", "threshold_shift_of_all_cells_V": {"mean": -1.462, "standard_error": 0.076, "cells": 119, "mean_from_the_stack_with_no_layer": -1.042}, "r2SCAN": {"vacuum_step_hafnia_less_silica_eV": -0.712, "slab_gap_eV": 2.791, "highest_filled_state_shares": {"O": 0.6, "Si": 0.01, "Hf": 0.02, "Tl": 0.38}, "lowest_empty_state_shares": {"O": 0.22, "Si": 0.0, "Hf": 0.05, "Tl": 0.73}, "threshold_shift_V": -0.725, "largest_force_left_eV_per_angstrom": 0.073, "dopants": {"Tl": {"effective_coordination_number": 2.38, "oxygen_bond_angstrom": 2.467, "share_of_its_oxygens_on_Si": 0.52, "share_of_its_oxygens_on_Hf": 0.48}}, "Si_O_Si_bridges": 45, "oxygens_on_one_Si": 6, "O_O_bonds": 0}, "structure_from_the_learned_potentials": {"cell_angstrom": [10.5, 10.5, 30.0], "elements": "O O O O Si O Si O O O O O Si O O Si Si Si O Si Si O O O Si O Si O O Si O O O Si O O O O O Si Si O O Si O O O O O Si Si O O O O O O Si Si O Si O O O Si Si O O Si O O Si O Hf Hf O O O O O O O O O O O O Hf O O Hf Hf O O O Hf Hf O O Hf O Hf Hf O Hf Hf Hf Hf O O Hf O Hf O O O O O O O O O O Hf O O O O Hf Hf Hf Hf O O O O Hf O Hf O O Hf O O O O Tl O Tl Tl Tl Tl O O O Tl Tl Tl Tl Tl Tl Tl", "tags": "010011110010000101000110111100010010000011101100100010111111000110101101212112222211122112221222111211121121112222121111211121222112122222212111111111111111111111", "positions_angstrom": [[7.958, 3.794, 7.457], [6.272, 8.773, 9.853], [5.118, 6.359, 5.157], [9.864, 5.05, 5.906], [2.886, 9.71, 9.372], [0.677, 2.84, 9.485], [4.984, 1.12, 12.689], [7.479, 9.968, 12.018], [9.252, 0.925, 7.608], [0.346, 1.408, 5.475], [5.22, 2.494, 11.734], [6.62, 9.999, 7.471], [1.799, 3.466, 8.419], [5.679, 4.941, 7.245], [5.818, 0.955, 5.298], [1.278, 8.043, 11.354], [1.825, 1.175, 6.153], [6.217, 9.116, 11.437], [1.164, 7.209, 6.364], [4.845, 2.131, 5.848], [5.746, 4.946, 5.613], [6.375, 3.526, 9.529], [7.737, 2.437, 11.664], [1.703, 10.051, 6.158], [1.09, 1.408, 10.146], [6.379, 7.586, 12.027], [7.493, 6.381, 11.649], [6.642, 4.93, 11.607], [5.318, 7.782, 7.486], [0.31, 5.913, 6.938], [3.46, 8.271, 5.812], [5.982, 1.081, 13.92], [8.858, 8.914, 8.637], [5.643, 9.071, 8.42], [5.014, 10.153, 11.829], [2.117, 8.838, 8.237], [7.311, 4.863, 5.148], [4.976, 3.59, 5.096], [1.847, 2.175, 7.441], [2.095, 8.552, 6.638], [9.359, 7.465, 9.264], [9.611, 9.474, 14.512], [8.099, 0.675, 9.921], [9.296, 1.217, 5.979], [1.648, 6.703, 12.148], [3.13, 3.839, 9.177], [4.357, 10.012, 8.738], [9.771, 6.56, 7.963], [8.183, 6.718, 10.152], [6.4, 3.652, 7.929], [5.002, 7.804, 5.886], [8.697, 2.614, 5.402], [0.614, 9.143, 12.367], [8.28, 0.032, 5.429], [0.045, 0.217, 9.774], [9.515, 0.776, 12.436], [0.161, 7.678, 10.205], [9.17, 0.002, 8.917], [8.191, 0.868, 11.532], [2.601, 8.767, 10.678], [6.719, 10.214, 5.833], [3.318, 1.574, 5.575], [5.481, 2.404, 7.358], [1.291, 1.799, 11.69], [10.394, 10.23, 13.334], [8.514, 4.124, 5.96], [2.473, 0.731, 9.678], [6.064, 8.851, 5.209], [6.482, 3.354, 11.142], [8.636, 6.262, 12.739], [1.253, 4.799, 7.67], [1.935, 1.8, 13.168], [6.302, 2.429, 23.08], [8.775, 9.418, 20.758], [7.767, 2.427, 24.472], [10.155, 2.446, 19.267], [10.173, 4.179, 21.253], [1.049, 5.93, 23.083], [1.049, 9.434, 23.08], [1.052, 2.433, 23.09], [9.025, 9.443, 22.882], [3.813, 7.683, 24.839], [7.675, 0.659, 20.949], [2.192, 5.75, 19.07], [2.178, 9.644, 19.152], [6.619, 4.175, 24.902], [3.776, 9.444, 22.883], [0.965, 0.732, 19.695], [7.362, 9.341, 19.209], [3.811, 4.181, 24.849], [5.189, 7.678, 23.373], [7.772, 5.926, 24.471], [4.93, 6.013, 19.245], [1.374, 7.682, 24.892], [9.027, 2.43, 22.89], [5.183, 0.68, 23.372], [6.198, 4.195, 19.398], [6.299, 4.104, 17.345], [7.636, 7.666, 21.126], [10.433, 0.683, 23.375], [4.917, 0.663, 21.124], [6.207, 7.684, 19.715], [3.505, 9.455, 20.743], [6.624, 7.678, 24.898], [3.547, 5.912, 20.722], [6.198, 0.649, 19.422], [7.772, 9.431, 24.469], [3.564, 2.458, 20.766], [10.176, 0.701, 21.251], [2.389, 0.727, 21.113], [2.521, 5.93, 24.469], [6.299, 9.429, 23.083], [2.52, 2.431, 24.477], [9.059, 4.182, 24.846], [2.418, 7.67, 20.777], [1.367, 0.68, 24.901], [10.176, 9.495, 19.284], [2.131, 2.439, 19.194], [10.199, 5.865, 19.26], [7.675, 4.21, 20.859], [9.058, 0.679, 24.847], [10.163, 7.676, 21.16], [4.919, 4.205, 21.178], [8.813, 5.954, 20.745], [6.616, 0.68, 24.898], [4.876, 2.505, 19.248], [3.809, 0.683, 24.845], [1.371, 4.184, 24.904], [10.436, 7.683, 23.37], [8.744, 2.419, 20.743], [0.906, 7.696, 19.359], [10.435, 4.179, 23.378], [4.861, 9.298, 19.221], [9.026, 5.932, 22.886], [9.063, 7.684, 24.839], [3.779, 5.928, 22.886], [2.52, 9.434, 24.467], [3.776, 2.435, 22.891], [5.184, 4.176, 23.377], [7.432, 6.084, 19.121], [6.3, 5.926, 23.087], [0.937, 4.158, 19.673], [4.899, 7.687, 21.267], [7.4, 2.372, 19.164], [1.037, 0.71, 14.023], [1.807, 3.266, 13.823], [7.635, 5.906, 16.647], [2.381, 4.187, 21.071], [4.013, 5.885, 9.513], [10.256, 6.959, 14.336], [3.413, 5.194, 12.97], [10.424, 4.612, 11.673], [3.438, 1.247, 13.154], [5.917, 0.745, 17.387], [1.038, 7.785, 17.364], [4.435, 2.67, 16.744], [0.38, 9.969, 16.678], [6.956, 9.658, 14.907], [7.819, 2.177, 16.722], [4.042, 9.747, 16.948], [2.699, 6.316, 16.747], [0.983, 3.212, 16.003]]}, "structure_after_r2SCAN": {"cell_angstrom": [10.5, 10.5, 30.0], "elements": "O O O O Si O Si O O O O O Si O O Si Si Si O Si Si O O O Si O Si O O Si O O O Si O O O O O Si Si O O Si O O O O O Si Si O O O O O O Si Si O Si O O O Si Si O O Si O O Si O Hf Hf O O O O O O O O O O O O Hf O O Hf Hf O O O Hf Hf O O Hf O Hf Hf O Hf Hf Hf Hf O O Hf O Hf O O O O O O O O O O Hf O O O O Hf Hf Hf Hf O O O O Hf O Hf O O Hf O O O O Tl O Tl Tl Tl Tl O O O Tl Tl Tl Tl Tl Tl Tl", "tags": "010011110010000101000110111100010010000011101100100010111111000110101101212112222211122112221222111211121121112222121111211121222112122222212111111111111111111111", "positions_angstrom": [[7.958, 3.794, 7.457], [6.267, 8.795, 9.858], [5.118, 6.359, 5.157], [9.864, 5.05, 5.906], [2.884, 9.715, 9.368], [0.67, 2.843, 9.468], [4.966, 1.186, 12.643], [7.476, 10.002, 12.001], [9.252, 0.925, 7.608], [0.346, 1.408, 5.475], [5.183, 2.546, 11.679], [6.62, 9.999, 7.471], [1.799, 3.466, 8.419], [5.679, 4.941, 7.245], [5.818, 0.955, 5.298], [1.266, 8.04, 11.344], [1.825, 1.175, 6.153], [6.21, 9.153, 11.444], [1.164, 7.209, 6.364], [4.845, 2.131, 5.848], [5.746, 4.946, 5.613], [6.37, 3.571, 9.524], [7.713, 2.472, 11.642], [1.703, 10.051, 6.158], [1.087, 1.41, 10.123], [6.364, 7.622, 12.034], [7.478, 6.421, 11.648], [6.623, 4.97, 11.604], [5.318, 7.782, 7.486], [0.31, 5.913, 6.938], [3.46, 8.271, 5.812], [6.013, 1.196, 13.827], [8.858, 8.914, 8.637], [5.643, 9.071, 8.42], [5.001, 10.2, 11.816], [2.117, 8.838, 8.237], [7.311, 4.863, 5.148], [4.976, 3.59, 5.096], [1.847, 2.175, 7.441], [2.095, 8.552, 6.638], [9.355, 7.464, 9.261], [9.569, 9.559, 14.473], [8.086, 0.701, 9.9], [9.296, 1.217, 5.979], [1.664, 6.713, 12.141], [3.137, 3.829, 9.165], [4.357, 10.012, 8.738], [9.771, 6.56, 7.963], [8.169, 6.74, 10.148], [6.4, 3.652, 7.929], [5.002, 7.804, 5.886], [8.697, 2.614, 5.402], [0.551, 9.129, 12.327], [8.28, 0.032, 5.429], [0.037, 0.215, 9.768], [9.511, 0.829, 12.391], [0.168, 7.654, 10.188], [9.16, 0.005, 8.918], [8.17, 0.904, 11.513], [2.584, 8.79, 10.681], [6.719, 10.214, 5.833], [3.318, 1.574, 5.575], [5.481, 2.404, 7.358], [1.321, 1.79, 11.654], [10.376, 10.257, 13.271], [8.514, 4.124, 5.96], [2.462, 0.738, 9.631], [6.064, 8.851, 5.209], [6.466, 3.399, 11.132], [8.624, 6.306, 12.735], [1.253, 4.799, 7.67], [1.918, 1.837, 13.145], [5.826, 3.202, 22.846], [8.32, 10.185, 20.52], [7.291, 3.2, 24.238], [9.699, 3.221, 19.033], [9.705, 4.951, 21.015], [0.573, 6.702, 22.849], [0.574, 10.207, 22.845], [0.576, 3.206, 22.855], [8.549, 10.216, 22.648], [3.337, 8.456, 24.604], [7.211, 1.429, 20.717], [1.74, 6.512, 18.856], [1.721, 10.408, 18.931], [6.143, 4.948, 24.668], [3.3, 10.217, 22.649], [0.509, 1.495, 19.463], [6.913, 10.113, 18.976], [3.336, 4.954, 24.615], [4.713, 8.451, 23.139], [7.296, 6.699, 24.237], [4.464, 6.785, 19.011], [0.898, 8.455, 24.657], [8.552, 3.203, 22.656], [4.707, 1.453, 23.138], [5.742, 4.97, 19.192], [5.812, 4.866, 17.127], [7.17, 8.433, 20.888], [9.957, 1.455, 23.14], [4.449, 1.435, 20.895], [5.75, 8.457, 19.48], [3.049, 10.227, 20.506], [6.149, 8.45, 24.664], [3.088, 6.679, 20.498], [5.751, 1.416, 19.212], [7.296, 10.204, 24.234], [3.09, 3.222, 20.54], [9.706, 1.469, 21.007], [1.919, 1.499, 20.884], [2.046, 6.702, 24.234], [5.823, 10.202, 22.849], [2.044, 3.204, 24.243], [8.583, 4.954, 24.611], [1.96, 8.437, 20.553], [0.892, 1.452, 24.667], [9.722, 10.245, 19.049], [1.68, 3.207, 18.956], [9.742, 6.632, 19.024], [7.212, 4.987, 20.64], [8.583, 1.452, 24.613], [9.698, 8.442, 20.927], [4.453, 4.976, 20.937], [8.353, 6.725, 20.511], [6.14, 1.453, 24.663], [4.417, 3.264, 19.025], [3.334, 1.455, 24.611], [0.895, 4.956, 24.669], [9.961, 8.455, 23.136], [8.29, 3.193, 20.512], [0.464, 8.452, 19.147], [9.96, 4.952, 23.143], [4.409, 10.079, 18.983], [8.55, 6.705, 22.652], [8.588, 8.456, 24.605], [3.303, 6.7, 22.652], [2.045, 10.207, 24.233], [3.3, 3.207, 22.657], [4.708, 4.949, 23.143], [6.974, 6.844, 18.884], [5.824, 6.698, 22.852], [0.48, 4.924, 19.45], [4.438, 8.46, 21.025], [6.943, 3.157, 18.947], [1.055, 0.689, 13.951], [1.709, 3.306, 13.761], [7.317, 6.516, 16.45], [1.914, 4.949, 20.85], [4.003, 5.867, 9.572], [10.093, 7.108, 14.455], [3.369, 5.304, 13.18], [10.451, 4.678, 11.701], [3.444, 1.329, 13.174], [5.52, 1.525, 17.16], [0.67, 8.529, 17.148], [3.97, 3.423, 16.631], [0.033, 10.625, 16.489], [6.928, 10.133, 15.228], [7.387, 2.939, 16.504], [3.68, 10.523, 16.643], [2.453, 7.083, 16.625], [0.594, 3.555, 15.859]]}, "run_times": ["melt and quench of 2 cells with the learned potential PET-MAD, 64 runs (162 atoms): 2,665 to 5,609 s each on 4 vCPUs (AMD EPYC, Intel Xeon).", "r²SCAN relaxation, 119 runs (162 atoms): 107 to 829 s each on 16 vCPUs (AMD EPYC, Intel Xeon).", "HSE06 single point, 4 runs (162 atoms): 426 to 900 s each on 16 vCPUs (AMD EPYC, Intel Xeon)."]}